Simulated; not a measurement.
{"formula": "WTe2", "space_group": "P2_1/m", "property": "orbital make-up of the electronic states", "method": {"name": "r²SCAN+rVV10, with Löwdin's projections of the states", "program": "our DFT code", "known_error": "In our tests on 61 crystals, our DFT code and VASP agreed within 0.05 eV on a centre and 1 point on a share nine times in ten, but another choice of orbitals often changes a share by 10 to 60% of itself, and typically moves a centre by 0.1 eV, or by 0.3 for an early metal's d and 0.7 for a metal's p."}, "notes": ["Our DFT code projects the states on free atoms' orbitals, made orthogonal by Löwdin's method, and our own script averages over energy, so counts and shares are approximate.", "A shell's centre is the mean energy of the middle 80% of its filled states, over all its element's atoms, and its marks are the means around their 10% and 90% points. Its count includes its share of the bonds, so a formally empty shell has one too.", "Energies are from the Fermi level, and states are counted down to −17 eV. A shell may have gaps between its marks, so its centre is a mean and needn't be a level. Weight in a distant band can pull a mark far out, and the centre too.", "Densities of states are of both spins, and are converged to about 5%, except beside narrow peaks and in dips. Those at the Fermi level are averaged over about 0.1 eV, so beside a steep edge they take in its tail.", "The rest of the states lies in shells that aren't named, such as most elements' outer s, or in no orbital, as between the atoms. Most metals' empty p shells aren't projected on, so their neighbours' counts and shares take in part of that weight.", "These states are calculated without spin–orbit coupling, which would split Te 5p and W 5d."], "caution": "The crystal's structure or ground state is in some doubt; see the notes after the results.", "structure": {"cell": {"a": 6.277, "b": 3.5, "c": 14.393, "beta": 91.55}, "sites": [["W", "2e", 0.1781, 0.25, 0.0075], ["W", "2e", 0.6772, 0.25, 0.4927], ["Te", "2e", 0.0673, 0.25, 0.3988], ["Te", "2e", 0.4287, 0.25, 0.6445], ["Te", "2e", 0.5804, 0.25, 0.1011], ["Te", "2e", 0.9118, 0.25, 0.8555]], "relaxed_in": "r²SCAN+rVV10", "starting_structure": "a calculated one from the Alexandria database"}, "values": {"filled_shells": {"W 5d": {"electrons_per_atom": 5.1, "centre_eV": -2.77, "lower_mark_eV": -6.7, "upper_mark_eV": -0.9}, "Te 5s": {"electrons_per_atom": 1.8, "centre_eV": -11.5, "lower_mark_eV": -12.8, "upper_mark_eV": -6.8}, "Te 5p": {"electrons_per_atom": 4.1, "centre_eV": -3.29, "lower_mark_eV": -5.7, "upper_mark_eV": -1.0}}, "states_at_the_fermi_level_per_eV_per_atom": 0.13, "mean_states_per_eV_per_atom_in_ranges_from_the_fermi_level": {"−1.5 to 0 eV": 0.61, "−0.3 to 0 eV": 0.27, "0 to 0.3 eV": 0.094, "0 to 1.5 eV": 0.3}, "shares_at_the_fermi_level_percent": {"Te 5p": 55, "W 5d": 40, "Te 5s": 1, "the rest": 4}, "states_at_the_fermi_level_per_eV_per_atom_of_its_element": {"W 5d": 0.16, "Te 5s": 0.001, "Te 5p": 0.11}}, "ground_state": {"method": "r²SCAN+rVV10", "program": "our DFT code", "energy_above_hull_meV_per_atom": 0, "magnetic_order": "none"}, "notes_on_the_results": {"notes": ["Within 1.5 eV of the Fermi level the density of states, per eV and atom and averaged over about 0.1 eV, is highest (1.00) at −1.15 eV. Within 1.5 eV of the Fermi level it is lowest (0.079) at +0.10 eV.", "The remaining notes are on the crystal's structure and ground state.", "The ground state's bands, in r²SCAN+rVV10, touch or overlap only slightly, and that functional can close a real gap."]}, "run_times": {"this_property": ["Our DFT code, r²SCAN+rVV10 single point with density of states (12 atoms, 180 k-points, 1,045-point k-mesh for the density of states): 54 s on 16 vCPUs (AMD EPYC)."]}}